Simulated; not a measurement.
{"formula": "Rb3Tl3CaCl8", "space_group": "R-3m", "property": "relaxed structure and formation energy", "method": {"name": "r²SCAN+rVV10", "program": "our DFT code"}, "notes": ["A learned potential took the relaxation's first steps, and DFT finished it. No distortion of lower symmetry was looked for, except any that an order of spins or orbitals brings, so the crystal may be unstable against one.", "The values with spin–orbit coupling rest on a further run, with no atom moved. All the others leave it out. In our tests on six compounds, our DFT code and VASP differed by 0.01 eV per atom on average in the coupling's effect on the formation energy.", "The hull is built from a list of measured and predicted phases of these elements, in the same method. Most of those were relaxed by a learned potential and then loosely by DFT, which in a few left the potential's cell as it was.", "Without spin–orbit coupling, which lowers free atoms of Tl, Pb, Bi and Po, the cohesive energy is too high.", "A label such as Cl1 counts that element's sites, in the structure's order.", "The formation energy is relative to bcc Rb, hcp Tl, fcc Ca and Cl₂ molecules.", "Our list of phases has no other structure of this formula, so none was compared.", "Without spin–orbit coupling, the gap in r²SCAN+rVV10 of a halide of Tl or Pb is typically about 10% too narrow.", "With spin–orbit coupling a gap in r²SCAN+rVV10 is usually too narrow, so it needn't be nearer the real one than the gap without."], "structure": {"cell": {"a": 8.989, "c": 22.517}, "sites": [["Rb", "9d", 0.5, 0, 0.5], ["Tl", "9e", 0.5, 0, 0], ["Ca", "3a", 0, 0, 0], ["Cl", "6c", 0, 0, 0.2513], ["Cl", "18h", 0.1442, 0.8558, 0.0706]], "relaxed_in": "r²SCAN+rVV10", "before_relaxation": {"source": "a calculated one from the Alexandria database", "space_group": "R-3m", "cell": {"a": 9.195, "c": 22.9}, "sites": [["Rb", "9d", 0.5, 0, 0.5], ["Tl", "9e", 0.5, 0, 0], ["Ca", "3a", 0, 0, 0], ["Cl", "6c", 0, 0, 0.2514], ["Cl", "18h", 0.1429, 0.8571, 0.07]]}}, "values": {"formation_energy_eV_per_atom": -1.938, "energy_above_hull_meV_per_atom": 42, "cohesive_energy_eV_per_atom": 3.42, "band_gap_eV": 4.17, "gap_is_direct": false, "least_direct_gap_eV": 4.39, "density_g_per_cm3": 3.77, "volume_Å3_per_atom": 35.02, "magnetic_order": "none", "formation_energy_with_spin_orbit_eV_per_atom": -1.902, "band_gap_with_spin_orbit_eV": 3.98, "least_direct_gap_with_spin_orbit_eV": 4.19, "dimensions_of_bonding": 3, "is_polar": false, "nearest_neighbours_Å": {"Ca–Cl": 2.75, "Tl–Cl": 3.18, "Rb–Cl": 3.22}, "neighbours": {"Rb": "6 Cl (2 at 3.22 and 4 at 3.26 Å) [RbCl₆ octahedron, angles 73 to 107°]", "Tl": "6 Cl (2 at 3.18 and 4 at 3.21 Å) [TlCl₆ octahedron, angles 75 to 105°]", "Ca": "6 Cl at 2.75 Å [CaCl₆ octahedron]", "Cl1": "3 Tl at 3.18 Å and 3 Rb at 3.22 Å", "Cl2": "1 Ca at 2.75 Å, 2 Tl at 3.21 Å and 2 Rb at 3.26 Å"}, "lowest_mixture_of_other_formulas": [{"formula": "Rb4CaCl6", "space_group": "R-3c", "share_of_atoms": 0.489, "formation_energy_eV_per_atom": -2.455, "structure_is_from": "Alexandria"}, {"formula": "TlCl", "space_group": "Pm-3m", "share_of_atoms": 0.4, "formation_energy_eV_per_atom": -1.214, "structure_is_from": "the Materials Project"}, {"formula": "RbCaCl3", "space_group": "Pnma", "share_of_atoms": 0.111, "formation_energy_eV_per_atom": -2.646, "structure_is_from": "Alexandria"}], "energy_above_that_mixture_meV_per_atom": 42}, "notes_on_the_results": {"notes": ["Through its 6 Cl, Tl shares edges with 4 Tl and 2 Ca. Through its 6 Cl, Ca shares edges with 6 Tl. That count leaves out Rb.", "No moments survive from a start with parallel spins.", "The band gap is indirect, from the zone-boundary point k = (0.5, 0, 0.5) to the zone-boundary point k = (0, 0, 1.5). The least direct gap lies at the zone-boundary point k = (0, 0, 1.5). Here k is in the reciprocal axes of the conventional cell."], "on_the_method": {"known_error": "On compounds with a large volume per atom in our tests, it missed measured formation enthalpies by 0.06 eV per atom and volumes by 1.7% on average. Its competing phases and elements may have used any of our builds. Put on one zero, their energies agreed within 0.13 meV per atom in nine of ten, but about one magnetic run in fifty ended in another state."}}, "run_times": {"relaxation_and_ground_state": ["The learned potential PET-MAD, first guess at the structure, which DFT may not use (15 atoms): 11 s on 4 vCPUs (Intel Xeon).", "Our DFT code, r²SCAN+rVV10 single point, 2 runs (15 atoms, 16 k-points): 8 s and 27 s (spin-polarised) on 4 vCPUs (Intel Xeon).", "Our DFT code, r²SCAN+rVV10 relaxation (15 atoms, 16 k-points, 5 steps): 15 s on 4 vCPUs (Intel Xeon).", "Our DFT code, r²SCAN+rVV10 relaxation (15 atoms, 108 k-points, 2 steps): 15 s on 16 vCPUs (Intel Xeon).", "Our DFT code, r²SCAN+rVV10 single point with band energies, 2 runs (15 atoms, 16 k-points): 11 s (bands at 37 k-points) and 11 s (bands at 27 k-points) on 16 vCPUs (Intel Xeon).", "Our DFT code, r²SCAN+rVV10 single point with band energies (15 atoms, 16 k-points, bands at 13 k-points): 12 s on 4 vCPUs (Intel Xeon).", "Our DFT code, r²SCAN+rVV10+SOC single point with band energies, 2 runs (15 atoms, 16 k-points): 11 s (bands at 10 k-points) and 18 s (with a search for the band edges over many further k-points) on 16 vCPUs (Intel Xeon).", "Together these used 22 vCPU-minutes."]}}